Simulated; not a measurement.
{"formula": "BiSCl", "space_group": "Pnma", "property": "relaxed structure and ground state", "method": {"name": "r²SCAN+D3", "program": "dft", "in_general": "The crystal is relaxed with density functional theory in a plane-wave PAW code, using r²SCAN+D3, with spin. That is r²SCAN, a meta-GGA functional, with the D3(BJ) correction for dispersion forces. DFT starts from a learned potential's guess (PET-MAD or PET-OMat) where that lies near the starting structure, and from the starting structure too where the guess goes far. A few collinear magnetic orders are tried wherever a moment survives, and the relaxation keeps the starting symmetry unless such an order lowers it. All this is at 0 K, for perfectly ordered crystals, without zero-point energy, spin–orbit coupling or a Hubbard U. D3 adds an attraction between pairs of atoms, whose strength goes by their elements and their numbers of neighbours. It is used with Becke–Johnson damping and without its three-body term. D4 has one, but its pair terms differ too, since they depend on charges and have other fitted numbers. In the binding between layers, chains or molecules, that difference outweighed the triples in about half of 38 crystals that we compared. For some elements the pairs' strength can change abruptly with the number of neighbours, which put steps of up to 75 meV per atom in the energies of their measured crystals as we scaled the cells. Such steps turned up with Cr, Mn, Fe, Co, Ni, Ge, Mo, Tc, Ru, Pd, In, Sn, W, Re, Tl and Pb, though seldom with some of them.", "caveats": ["Spin–orbit coupling, which is left out, may narrow this gap. In our tests on 266 insulators with bismuth, pooled over methods from PBE and r²SCAN to hybrids and G₀W₀, it took 0.45 eV off the gap in the median, and up to 1.7."]}, "values": {"volume_Å3_per_atom": 25.81, "density_g_per_cm3": 5.93, "formation_energy_eV_per_atom": -0.823, "band_gap_eV": 2.17, "least_direct_gap_eV": 2.26, "magnetic_order": "none"}, "structure": {"cell": {"a": 7.819, "b": 3.99, "c": 9.926}, "sites": [["Bi", "4c", 0.1382, 0.25, 0.1342], ["S", "4c", 0.3224, 0.25, 0.4518], ["Cl", "4c", 0.0179, 0.25, 0.6918]], "relaxed_in": "r²SCAN+D3", "starting_structure": "a measured one from the Crystallography Open Database", "before_relaxation": {"space_group": "Pnma", "cell": {"a": 7.751, "b": 3.995, "c": 9.992}, "sites": [["Bi", "4c", 0.1397, 0.25, 0.1323], ["S", "4c", 0.3214, 0.25, 0.4514], ["Cl", "4c", 0.0194, 0.25, 0.6927]]}}, "measured": ["Measured at an unlisted temperature: a = 7.751 Å, b = 3.995 Å and c = 9.992 Å (Voutsas and Rentzeperis, Zeitschrift für Kristallographie 152, 109, 1980; COD 8103601). The relaxed volume is 0.1% larger. In the measured cell, the relaxed fractional coordinates put every atom within 0.03 Å of its measured place."], "notes_on_the_results": {"notes": ["Relaxed BiSCl: space group Pnma, 12 atoms in the primitive cell, 25.81 Å³ per atom, 5.93 g/cm³", "Neighbours: Bi has 3 S (1 at 2.61 and 2 at 2.71 Å) and 4 Cl (2 at 2.91 and 2 at 3.40 Å) [1 more S at 3.47 Å]. S has 3 Bi (1 at 2.61 and 2 at 2.71 Å). Cl has 4 Bi (2 at 2.91 and 2 at 3.40 Å, the nearest two 87° apart). The shortest Bi–Bi distance is 3.97 Å.", "The strongest bonds, judged by their lengths, form chains, and the shortest contact between those is S–Cl at 3.37 Å.", "Formation energy: −0.823 eV per atom, from rhombohedral Bi (space group R-3m), orthorhombic S₈ (space group Fddd) and Cl₂ molecules.", "Magnetism: no moments survive from a start with parallel spins.", "Band gap (r²SCAN+D3): 2.17 eV, indirect, from a point near k = (0, 0.19, 0) to Γ. At their nearest, the two edges' k-points lie 0.30 Å⁻¹ apart. The least direct gap is 2.26 eV, at Γ. Spin–orbit coupling, which is left out, may narrow this gap. In our tests on 266 insulators with bismuth, pooled over methods from PBE and r²SCAN to hybrids and G₀W₀, it took 0.45 eV off the gap in the median, and up to 1.7. Here k is in the reciprocal axes of the conventional cell."]}, "run_times": {"this_calculation": ["r²SCAN+D3 single point (12 atoms, 36 k-points, spin-polarised): 9 s on 4 vCPUs (AMD EPYC).", "r²SCAN+D3 relaxation (12 atoms, 36 k-points, 11 steps): 18 s on 4 vCPUs (AMD EPYC).", "r²SCAN+D3 relaxation (12 atoms, 126 k-points, 2 steps): 11 s on 16 vCPUs (Intel Xeon).", "r²SCAN+D3 single point with band energies (12 atoms, 36 k-points, bands at 68 k-points): 14 s on 16 vCPUs (Intel Xeon).", "r²SCAN+D3 single point with band energies (12 atoms, 36 k-points, bands at 21 k-points): 8 s on 4 vCPUs (AMD EPYC).", "s-dftd3, D3 dispersion energies at several volumes (12 atoms): 1 s on 4 vCPUs (AMD EPYC).", "Together these used 9.1 vCPU-minutes."]}}